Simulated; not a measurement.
{"formula": "Co2AgZn9", "space_group": "P4/mmm", "property": "orbital make-up of the electronic states", "method": {"name": "r²SCAN, with Löwdin's projections of the states", "program": "our DFT code", "known_error": "In our tests on 61 crystals, our DFT code and VASP agreed within 0.05 eV on a centre and 1 point on a share nine times in ten, but another choice of orbitals often changes a share by 10 to 60% of itself, and typically moves a centre by 0.1 eV, or by 0.3 for an early metal's d and 0.7 for a metal's p."}, "notes": ["Our DFT code projects the states on free atoms' orbitals, made orthogonal by Löwdin's method, and our own script averages over energy, so counts and shares are approximate.", "A shell's centre is the mean energy of the middle 80% of its filled states, over all its element's atoms, and its marks are the means around their 10% and 90% points. Its count includes its share of the bonds, so a formally empty shell has one too.", "In our tests against measurement (in arXiv:1505.05245 and arXiv:2007.11150), r²SCAN put the d states of Zn and Cd 1.6 to 3.2 eV too high.", "Energies are from the Fermi level, and states are counted down to −12 eV, or −17 for Zn 3d. A shell may have gaps between its marks, so its centre is a mean and needn't be a level. Weight in a distant band can pull a mark far out, and the centre too.", "Densities of states are of both spins, and are converged to about 5%, except beside narrow peaks and in dips. Those at the Fermi level are averaged over about 0.1 eV, so beside a steep edge they take in its tail.", "The remaining notes are on the crystal's structure and ground state.", "r²SCAN puts the magnetic metals Cr, Fe and Co too low in energy beside many of their compounds, so one that has been made can seem unstable, most of all where that element is among its competing phases.", "r²SCAN can give a metal moments that are too large, or that the real one lacks, and can choose the wrong order."], "caution": "Some of these results are doubtful; see the notes after them.", "values": {"filled_shells": {"Co 3d": {"electrons_per_atom": 8.1, "centre_eV": -2.0, "lower_mark_eV": -3.5, "upper_mark_eV": -0.7}, "Ag 4d": {"electrons_per_atom": 9.8, "centre_eV": -5.78, "lower_mark_eV": -7.5, "upper_mark_eV": -4.8}, "Zn 3d": {"electrons_per_atom": 10.0, "centre_eV": -7.91, "lower_mark_eV": -8.6, "upper_mark_eV": -7.2}}, "states_at_the_fermi_level_per_eV_per_atom": 0.27, "mean_states_per_eV_per_atom_in_ranges_from_the_fermi_level": {"−1.5 to 0 eV": 0.52, "−0.3 to 0 eV": 0.24, "0 to 0.3 eV": 0.31, "0 to 1.5 eV": 0.34}, "shares_at_the_fermi_level_percent": {"Co 3d": 48, "Zn 3d": 2, "Ag 4d": 1, "the rest": 49}, "states_at_the_fermi_level_per_eV_per_atom_of_its_element": {"Co 3d": 0.77, "Ag 4d": 0.026, "Zn 3d": 0.006}}, "structure": {"cell": {"a": 3.806, "c": 11.073}, "sites": [["Co", "2g", 0, 0, 0.3469], ["Ag", "1a", 0, 0, 0], ["Zn", "1c", 0.5, 0.5, 0], ["Zn", "2e", 0, 0.5, 0.5], ["Zn", "2h", 0.5, 0.5, 0.3385], ["Zn", "4i", 0, 0.5, 0.1828]], "relaxed_in": "r²SCAN", "starting_structure": "a calculated one from the Alexandria database"}, "ground_state": {"method": "r²SCAN", "program": "our DFT code", "energy_above_hull_meV_per_atom": 51, "magnetic_order": "antiferromagnetic"}, "notes_on_the_results": {"notes": ["Within 1.5 eV of the Fermi level the density of states, per eV and atom and averaged over about 0.1 eV, is highest (0.80) at −1.05 eV. It stays above half of that from −2.23 to −0.73 eV, which reaches beyond those 1.5 eV. Within 1.5 eV of the Fermi level it is lowest (0.23) at −0.20 eV.", "The rest of the states lies in shells that aren't named, such as most elements' outer s, or in no orbital, as between the atoms. At the Fermi level it is so large that the named shells are a poor description. Most metals' empty p shells aren't projected on, so their neighbours' counts and shares take in part of that weight."]}, "run_times": {"this_property": ["Our DFT code, r²SCAN single point with density of states (24 atoms, 7×7×7 k-mesh, 13×13×13 k-mesh for the density of states, spin-polarised): 2.1 min on 16 vCPUs (Intel Xeon)."]}}